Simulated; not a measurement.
{"formula": "BiZrS2", "space_group": "R-3m", "property": "plasma frequency and Fermi velocity", "method": {"name": "r²SCAN", "program": "The DFT code and BoltzTraP2 26.3.1", "known_error": "In our tests on 28 metals, its plasma frequencies missed the measured ones by 13% in the median and were mostly too high, most of all in the magnets Fe and FeSn, at 1.7 and 2.6 times the measured."}, "notes": ["BoltzTraP2 interpolated the bands from 1740 irreducible k-points. The sums over the Fermi surface are at 300 K, without spin–orbit coupling. The plasma frequency is Drude's, unscreened. All electrons are taken to have one mean free path λ, which isn't calculated. Correlations that make electrons heavier are left out."], "values": {"plasma_frequency_eV": 5.13, "rms_fermi_velocity_1e5_m_per_s": 7.11, "resistivity_times_mean_free_path_1e-16_ohm_m2": 14.4, "lowest_plasma_frequency_eV": 4.32, "highest_plasma_frequency_eV": 5.49, "resistivity_times_mean_free_path_along_best_axis_1e-16_ohm_m2": 12.9, "resistivity_times_mean_free_path_along_worst_axis_1e-16_ohm_m2": 19.1}, "structure": {"cell": {"a": 3.582, "c": 26.416}, "sites": [["Bi", "3a", 0, 0, 0], ["Zr", "3b", 0, 0, 0.5], ["S", "6c", 0, 0, 0.1084]], "relaxed_in": "r²SCAN", "starting_structure": "a calculated one from the Alexandria database"}, "ground_state": {"method": "r²SCAN", "program": "dft", "energy_above_hull_meV_per_atom": 122, "magnetic_order": "none"}, "notes_on_the_results": {"notes": ["The plasma frequency is 5.49 eV in the ab plane and 4.32 along c, with a root mean square of 5.13. On their own k-mesh, these sums have 0.49 states per eV and atom at the Fermi level.", "The resistivity times λ is 12.9 × 10⁻¹⁶ Ω m² in the ab plane and 19.1 along c, with a harmonic mean of 14.4."]}, "run_times": {"this_property": ["r²SCAN single point with band energies, 5 runs (4 atoms, 578 k-points): from 10 s (bands at 88 k-points) to 19 s (bands at 320 k-points) on 4 vCPUs (AMD EPYC), summing to 70 s.", "r²SCAN single point with band energies, 2 runs (4 atoms, 578 k-points): 9 s (bands at 595 k-points) and 12 s (bands at 1,740 k-points) on 16 vCPUs (AMD EPYC).", "BoltzTraP2, band interpolation and Boltzmann transport, 4 runs (4 atoms, 3 bands): from 7 s (88 irreducible k-points) to 22 s (1,740 irreducible k-points) on 4 vCPUs (AMD EPYC), summing to 43 s.", "Together these used 13 vCPU-minutes."]}}